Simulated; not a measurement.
{"formula": "Y2CuZn3Al4", "space_group": "P-4m2", "property": "Bader charges", "method": {"name": "r²SCAN, with Bader's analysis of the density", "program": "our DFT code", "known_error": "In our tests on over 100 crystals, our DFT code's and VASP's mean charges of an element differed by 0.01 e in the median, and by about 0.3 e at most, in perchlorates, where our DFT code's match a calculation with all the electrons."}, "notes": ["Sites are numbered by element in the order of the structure's list, and are given only where an element's atoms differ by 0.05 e or more.", "A Bader charge is not an oxidation state: in a salt it's usually smaller, and in an alloy it also counts how the atoms share the space.", "Our own script averages the atoms' charges, and gives any maximum of the density on a bond between two like atoms of a non-metal or metalloid to those atoms.", "Electrons between the atoms, as in an electride, count as an atom's unless the density has a maximum there."], "structure": {"cell": {"a": 4.123, "c": 10.569}, "sites": [["Y", "2g", 0, 0.5, 0.2439], ["Cu", "1a", 0, 0, 0], ["Zn", "1b", 0.5, 0.5, 0], ["Zn", "2g", 0, 0.5, 0.6432], ["Al", "1c", 0.5, 0.5, 0.5], ["Al", "1d", 0, 0, 0.5], ["Al", "2g", 0, 0.5, 0.8732]], "relaxed_in": "r²SCAN", "starting_structure": "a calculated one from the Alexandria database"}, "values": {"mean_charges_e": {"Y": 1.64, "Cu": -1.44, "Zn": -1.78, "Al": 0.88}, "charges_of_unlike_sites_e": {"Zn1": -1.28, "Zn2": -2.04, "Al1": 0.82, "Al2": 0.82, "Al3": 0.93}, "mean_basin_volumes_Å3": {"Y": 16.6, "Cu": 21.3, "Zn": 24.5, "Al": 12.9}}, "ground_state": {"method": "r²SCAN", "program": "our DFT code", "energy_above_hull_meV_per_atom": 41, "magnetic_order": "none"}, "run_times": {"this_property": ["Our DFT code, r²SCAN single point with Bader charges (10 atoms, 486 k-points): 54 s on 4 vCPUs (AMD EPYC)."]}}